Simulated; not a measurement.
{"formula": "GdAgSi", "space_group": "P-62m", "property": "orbital make-up of the electronic states", "method": {"name": "r²SCAN, with Löwdin's projections of the states", "program": "our DFT code", "known_error": "In our tests on 61 crystals, our DFT code and VASP agreed within 0.05 eV on a centre and 1 point on a share nine times in ten, but another choice of orbitals often changes a share by 10 to 60% of itself, and typically moves a centre by 0.1 eV, or by 0.3 for an early metal's d and 0.7 for a metal's p."}, "notes": ["Our DFT code projects the states on free atoms' orbitals, made orthogonal by Löwdin's method, and our own script averages over energy, so counts and shares are approximate.", "A shell's centre is the mean energy of the middle 80% of its filled states, over all its element's atoms, and its marks are the means around their 10% and 90% points. Its count includes its share of the bonds, so a formally empty shell has one too.", "r²SCAN puts Gd's filled 4f states about 3 eV too high, and its empty ones too low.", "Energies are from the Fermi level, and states are counted down to −12 eV, or −17 for Gd 5d and Si 3p. A shell may have gaps between its marks, so its centre is a mean and needn't be a level. Weight in a distant band can pull a mark far out, and the centre too.", "Densities of states are of both spins, and are converged to about 5%, except beside narrow peaks and in dips. Those at the Fermi level are averaged over about 0.1 eV, so beside a steep edge they take in its tail.", "The rest of the states lies in shells that aren't named, such as most elements' outer s, or in no orbital, as between the atoms. Most metals' empty p shells aren't projected on, so their neighbours' counts and shares take in part of that weight.", "The d shell of Gd is wide enough to take in part of the neighbours' states, so its weight in the filled states and at the Fermi level can be too high.", "These states are calculated without spin–orbit coupling, which would split Gd 4f.", "The remaining notes are on the crystal's structure and ground state.", "r²SCAN can choose the wrong magnetic order in a metal."], "caution": "The crystal's structure or ground state is in some doubt; see the notes after the results.", "values": {"filled_shells": {"Gd 5d": {"electrons_per_atom": 2.2, "centre_eV": -2.51, "lower_mark_eV": -7.0, "upper_mark_eV": -0.6}, "Gd 4f": {"electrons_per_atom": 7.0, "centre_eV": -5.27, "lower_mark_eV": -5.4, "upper_mark_eV": -5.1}, "Ag 4d": {"electrons_per_atom": 9.7, "centre_eV": -5.18, "lower_mark_eV": -5.9, "upper_mark_eV": -4.1}, "Si 3p": {"electrons_per_atom": 3.2, "centre_eV": -2.33, "lower_mark_eV": -5.5, "upper_mark_eV": -0.7}}, "states_at_the_fermi_level_per_eV_per_atom": 0.1, "mean_states_per_eV_per_atom_in_ranges_from_the_fermi_level": {"−1.5 to 0 eV": 0.55, "−0.3 to 0 eV": 0.19, "0 to 0.3 eV": 0.1, "0 to 1.5 eV": 0.47}, "shares_at_the_fermi_level_percent": {"Gd 5d": 50, "Si 3p": 34, "Ag 4d": 7, "Gd 4f": 3, "the rest": 6}, "states_at_the_fermi_level_per_eV_per_atom_of_its_element": {"Gd 5d": 0.16, "Gd 4f": 0.008, "Ag 4d": 0.021, "Si 3p": 0.11}}, "structure": {"cell": {"a": 7.087, "c": 4.226}, "sites": [["Gd", "3f", 0.4173, 0, 0], ["Ag", "3g", 0.7512, 0, 0.5], ["Si", "1a", 0, 0, 0], ["Si", "2d", "1/3", "2/3", 0.5]], "relaxed_in": "r²SCAN", "starting_structure": "a calculated one from the Materials Project"}, "ground_state": {"method": "r²SCAN", "program": "our DFT code", "energy_above_hull_meV_per_atom": 0, "magnetic_order": "antiferromagnetic", "kind_of_order_is_decided_in_this_method": false}, "notes_on_the_results": {"notes": ["Within 1.5 eV of the Fermi level the density of states, per eV and atom and averaged over about 0.1 eV, is highest (1.20) at the upper end of that range. Within 1.5 eV of the Fermi level it is lowest (0.086) at +0.05 eV.", "The remaining notes are on the crystal's structure and ground state.", "Learned potentials relaxed some other structures of this formula and put them higher, and DFT didn't calculate them, so one may still be lower.", "The magnetic order is undecided, since the lowest states are too close to rank with confidence."]}, "run_times": {"this_property": ["Our DFT code, r²SCAN single point with density of states (18 atoms, 135 k-points, 960-point k-mesh for the density of states, spin-polarised): 6.6 min on 16 vCPUs (AMD EPYC)."]}}